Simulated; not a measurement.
{"material": "Nb3B4", "space_group": "Immm (71)", "method": "Plane-wave PAW DFT in our DFT code, on a perfect, fully ordered crystal, which may really be disordered, or stable only at another pressure or temperature. The main method, r²SCAN, relaxed it at 0 K within its space group, and searched its primitive cell for a lower electronic or magnetic state. Its Fermi surface is in r²SCAN, PBEsol, LAK (the meta-GGA of Lebeda, Aschebrock and Kümmel), HSE06 and r²SCAN with spin–orbit coupling, all from that structure and any moments, with no further search. Spin–orbit coupling is left out unless it's named. The interpolated bands were cut into sheets at a row of energies, for a thermal mean at 295 K, and Chambers's formula was summed over the electrons' semiclassical orbits on them, without magnetic breakdown. Except in any section on phonons, the scattering isn't calculated. Every state is assumed to have either the same mean free path λ or the same relaxation time, whose size then cancels from the weak-field Hall coefficient. In r²SCAN, PBEsol, LAK, HSE06 and r²SCAN with spin–orbit coupling the sheets are the program's coarser ones, since the run with the usual ones failed. The Hall tensors for assumed scattering in r²SCAN, PBEsol, LAK, HSE06 and r²SCAN with spin–orbit coupling, at 295 K, and any bands' parts of them, come instead from further runs, in which our own code summed the weak-field limit of Chambers's formula over the sheets' triangles, with no orbits. Those sheets were cut at the usual accuracy, though in PBEsol, LAK, HSE06 and r²SCAN with spin–orbit coupling without the program's optional refinement.", "definitions": "The Hall tensor R is that of E = (R B) × J, and is negative for electrons. Its mean is a third of its trace. The Hall density is 1/|eR|, from that mean, and counts the carriers only for a single round pocket. ρλ is the resistivity times an equal path, and its mean is that of the mean conductivity. The Hall mobility is the size of the mean R over the mean resistivity, so in an anisotropic metal it mixes directions. It's left out where the anisotropy is extreme, or puts it above the mobility for every choice of axes. The ballistic conductance is per area of the named plane. x lies along a, y in the plane of a and b, and z at right angles to both.", "tests": "Our tests, as shares of a Hall tensor's largest component (or of 0.5e-10 m³/C, if that is more), for assumed scattering: in the main method, finer meshes and sheets moved about 4,000 metals' tensors at 0 K by a median 0.3%, about one in 100 by over 10%, and the worst by 56%. Our own sum over the triangles stands in for the orbits where the usual sheets failed, where ρλ differs over tenfold between directions, or where the tensors at 0 and 295 K lie very far apart. In PBEsol, VASP with BoltzTraP2 repeated 131 cells of up to 8 atoms within a median 2.5% for equal paths and 5% for equal times, though a tenth were over about 20% off, and the worst 73%. The finer settings moved the mean transverse magnetoresistance at 100 T nm by a median 0.3% of itself and up to 20%, where it's over 0.001%. HSE06's k-mesh is twice as coarse as the others', and neither it nor the phonons' meshes were tested.", "lab_check": "Our Hall coefficients missed their lab check, which was fixed beforehand for equal paths. In 15 nonmagnetic compounds at room temperature, two of them silicides and none an aluminide, the main method's differed from the measured ones by a median 59%, with one sign wrong, and 5 of 14 elements' signs were wrong too. For equal times the compounds' differed by 57%, with no sign wrong. With the phonons' own scattering they differed by 39%, with no sign wrong, in the 14 that gave a value. Most of the measurements are of films or were read off figures, and three doubtful ones were left out. Other studies of three of our worst misses, which we looked for only afterwards, differ from those used by up to tenfold and lie nearer to ours, so these figures may overstate our errors up to twofold.", "series": ["The B–Nb system: Hall coefficients", "Crystals in Immm with 2+2 B and 1+2 X in the primitive cell: Hall coefficients"], "with_the_phonons'_scattering": {"method": "The linearised Boltzmann equation was solved at 295 K, at each functional's own 0 K lattice and without spin–orbit coupling, with harmonic phonons and their couplings from density-functional perturbation theory. It leaves out thermal expansion, anharmonicity, defects and all other scattering. The mean free path is ρλ over the resistivity, averaged over three axes.", "by_method": {"r²SCAN": {"Hall_coefficient_1e-10_m3_C": {"field along a": -2.95, "field along b": -0.131, "field along c": -0.965, "mean": -1.35}, "resistivity_uohm_cm": {"along a": 7.85, "along b": 10.3, "along c": 11.3, "mean": 9.59}, "mean_free_path_nm": 10.9, "Hall_mobility_cm2_V_s": 14.0, "cell_lengths_A": [3.144, 3.304, 14.093]}}, "the_resistivity's_lab_check": "This method missed its lab check. At room temperature the main method differed from the measured phonon-limited resistivities of 10 compounds by a factor of 1.6 on average (7 too low). Studies of one compound can differ by 70%. It differed from 16 less certain values, most of which include defects' resistance, by a factor of 1.9 on average (15 too low)."}, "Hall_coefficient_at_295_K_for_assumed_scattering_1e-10_m3_C": {"r²SCAN": {"equal_mean_free_paths": {"field along a": -2.54, "field along b": -0.083, "field along c": -1.31, "mean": -1.31}, "equal_relaxation_times": {"field along a": -3.21, "field along b": -0.273, "field along c": -1.3, "mean": -1.6}}, "PBEsol": {"equal_mean_free_paths": {"field along a": -2.47, "field along b": -0.156, "field along c": -1.23, "mean": -1.28}, "equal_relaxation_times": {"field along a": -3.21, "field along b": -0.334, "field along c": -1.21, "mean": -1.59}}, "LAK": {"equal_mean_free_paths": {"field along a": -2.59, "field along b": -0.084, "field along c": -1.36, "mean": -1.34}, "equal_relaxation_times": {"field along a": -3.18, "field along b": -0.273, "field along c": -1.38, "mean": -1.61}}, "HSE06": {"equal_mean_free_paths": {"field along a": -2.4, "field along b": 0.155, "field along c": -1.4, "mean": -1.22}, "equal_relaxation_times": {"field along a": -3.18, "field along b": -0.138, "field along c": -1.45, "mean": -1.59}}, "r²SCAN with spin–orbit coupling": {"equal_mean_free_paths": {"field along a": -2.48, "field along b": -0.085, "field along c": -1.33, "mean": -1.3}, "equal_relaxation_times": {"field along a": -3.2, "field along b": -0.307, "field along c": -1.33, "mean": -1.61}}}, "its_mean_for_equal_paths": {"sign": "All 5 methods with a value have it negative, though they share that assumption.", "range_across_methods_1e-10_m3_C": 0.12, "as_percent_of_their_mean_size": 9.3}, "from_that_mean": {"r²SCAN": {"sign": "as of electrons", "Hall_density_1e22_per_cm3": 4.76, "Hall_density_per_atom": 0.498, "Hall_mobility_for_each_nm_of_path_cm2_V_s": 1.25}, "PBEsol": {"sign": "as of electrons", "Hall_density_1e22_per_cm3": 4.86, "Hall_density_per_atom": 0.508, "Hall_mobility_for_each_nm_of_path_cm2_V_s": 1.24}, "LAK": {"sign": "as of electrons", "Hall_density_1e22_per_cm3": 4.65, "Hall_density_per_atom": 0.486, "Hall_mobility_for_each_nm_of_path_cm2_V_s": 1.27}, "HSE06": {"sign": "as of electrons", "Hall_density_1e22_per_cm3": 5.14, "Hall_density_per_atom": 0.537, "Hall_mobility_for_each_nm_of_path_cm2_V_s": 1.14}, "r²SCAN with spin–orbit coupling": {"sign": "as of electrons", "Hall_density_1e22_per_cm3": 4.81, "Hall_density_per_atom": 0.503, "Hall_mobility_for_each_nm_of_path_cm2_V_s": 1.23}}, "by_band_in_r²SCAN_for_equal_paths": {"about": "The bands near the Fermi level, upwards in energy, but for those with next to no part. Two that a screw axis sticks together on a face of the zone count as one.", "bands": [{"percent_of_the_conductivity": 8.0, "part_of_the_mean_Hall_coefficient_1e-10_m3_C": 0.285}, {"percent_of_the_conductivity": 63.0, "part_of_the_mean_Hall_coefficient_1e-10_m3_C": 0.726}, {"percent_of_the_conductivity": 29.0, "part_of_the_mean_Hall_coefficient_1e-10_m3_C": -2.32}]}, "magnetoresistance": {"about": "The rise of the resistivity in a field, in % and to no finer than 0.001, for equal paths. It depends only on the field times the path. A mean is over fields and currents along x, y and z. These values have no lab check.", "transverse_mean": {"r²SCAN": {"100 T nm": 1.7, "1000 T nm": 39.0}, "PBEsol": {"100 T nm": 1.7, "1000 T nm": 40.0}, "LAK": {"100 T nm": 1.8, "1000 T nm": 39.0}, "HSE06": {"100 T nm": 1.7, "1000 T nm": 39.0}, "r²SCAN with spin–orbit coupling": {"100 T nm": 1.6, "1000 T nm": 39.0}}, "longitudinal_mean": {"r²SCAN": {"100 T nm": 1.0, "1000 T nm": 19.0}, "PBEsol": {"100 T nm": 1.0, "1000 T nm": 20.0}, "LAK": {"100 T nm": 0.99, "1000 T nm": 19.0}, "HSE06": {"100 T nm": 0.96, "1000 T nm": 18.0}, "r²SCAN with spin–orbit coupling": {"100 T nm": 0.94, "1000 T nm": 19.0}}, "in_r²SCAN_at_100_T_nm": {"field along x": {"current along x": 0.72, "current along y": 2.1, "current along z": 1.8}, "field along y": {"current along x": 1.2, "current along y": 1.4, "current along z": 2.2}, "field along z": {"current along x": 1.3, "current along y": 1.9, "current along z": 0.92}}}, "Fermi_surface": {"r²SCAN": {"rho_lambda_1e-16_ohm_m2": {"along a": 8.76, "along b": 10.9, "along c": 12.5, "mean": 10.5}, "mean_speed_1e5_m_s": 7.28, "ballistic_conductance_1e15_S_m2": {"(001)": 0.62, "(100)": 0.813, "(010)": 0.721, "(110)": 0.73, "(101)": 0.806, "(011)": 0.717, "(111)": 0.729}}, "PBEsol": {"rho_lambda_1e-16_ohm_m2": {"along a": 8.68, "along b": 10.7, "along c": 12.3, "mean": 10.3}, "mean_speed_1e5_m_s": 6.92, "ballistic_conductance_1e15_S_m2": {"(001)": 0.63, "(100)": 0.824, "(010)": 0.733, "(110)": 0.739, "(101)": 0.816, "(011)": 0.729, "(111)": 0.739}}, "LAK": {"rho_lambda_1e-16_ohm_m2": {"along a": 8.82, "along b": 11.1, "along c": 12.7, "mean": 10.6}, "mean_speed_1e5_m_s": 7.32, "ballistic_conductance_1e15_S_m2": {"(001)": 0.613, "(100)": 0.806, "(010)": 0.712, "(110)": 0.723, "(101)": 0.799, "(011)": 0.707, "(111)": 0.722}}, "HSE06": {"rho_lambda_1e-16_ohm_m2": {"along a": 8.83, "along b": 11.1, "along c": 12.9, "mean": 10.7}, "mean_speed_1e5_m_s": 8.18, "ballistic_conductance_1e15_S_m2": {"(001)": 0.607, "(100)": 0.803, "(010)": 0.71, "(110)": 0.72, "(101)": 0.796, "(011)": 0.705, "(111)": 0.72}}, "r²SCAN with spin–orbit coupling": {"rho_lambda_1e-16_ohm_m2": {"along a": 8.82, "along b": 11.0, "along c": 12.7, "mean": 10.6}, "mean_speed_1e5_m_s": 7.22, "ballistic_conductance_1e15_S_m2": {"(001)": 0.614, "(100)": 0.807, "(010)": 0.715, "(110)": 0.725, "(101)": 0.799, "(011)": 0.71, "(111)": 0.725}}}, "at_0_K": {"Hall_coefficient_1e-10_m3_C": {"r²SCAN": {"equal_mean_free_paths": {"field along a": -2.07, "field along b": 0.217, "field along c": -1.26, "mean": -1.04}, "equal_relaxation_times": {"field along a": -2.99, "field along b": -0.139, "field along c": -1.29, "mean": -1.47}}}, "largest_change_of_a_component_with_finer_meshes_and_sheets_in_r²SCAN": {"equal_mean_free_paths": {"1e-10_m3_C": 0.007, "percent_of_the_largest_component": 0.3}, "equal_relaxation_times": {"1e-10_m3_C": 0.004, "percent_of_the_largest_component": 0.1}}}, "copper_calculated_likewise": {"Hall_coefficient_at_295_K_1e-10_m3_C": {"with_the_phonons'_scattering": {"r²SCAN": -0.399, "PBEsol": -0.389, "RPBE": -0.477}, "equal_mean_free_paths": {"r²SCAN": -0.357, "PBEsol": -0.358, "LAK": -0.35, "HSE06": -0.375}, "equal_relaxation_times": {"r²SCAN": -0.452, "PBEsol": -0.453, "LAK": -0.444, "HSE06": -0.472}}, "transverse_magnetoresistance_at_100_T_nm_percent": {"r²SCAN": 0.027, "PBEsol": 0.027, "LAK": 0.027, "HSE06": 0.028}}, "structure_in_r²SCAN": {"conventional_cell": {"lengths_A": [3.1442, 3.3039, 14.0933], "angles_deg": [90.0, 90.0, 90.0]}, "primitive_vectors_A": [[-1.5721, 1.6519, 7.0466], [1.5721, -1.6519, 7.0466], [1.5721, 1.6519, -7.0466]], "fractional_sites": [["Nb", 0.0, 0.0, 0.0], ["Nb", 0.1849, 0.6849, 0.5], ["Nb", 0.8151, 0.3151, 0.5], ["B", 0.4358, 0.4358, 0.0], ["B", 0.5642, 0.5642, 0.0], ["B", 0.3677, 0.8677, 0.5], ["B", 0.6323, 0.1323, 0.5]]}, "run_times": ["relaxation of the crystal in our DFT code, with no result as it ran out of memory: 415 s on 32 vCPUs (AMD EPYC).", "r²SCAN relaxation of the crystal, with a search for lower electronic states, in our DFT code (7 atoms): 88 s on one H100.", "r²SCAN Fermi sheets at 295 K, with their orbits in a magnetic field, in our DFT code, in which at least one calculation stopped for want of memory: 170 s on 16 vCPUs (Intel Xeon).", "r²SCAN Fermi sheets at 295 K, with their orbits in a magnetic field, in our DFT code (7 atoms): 72 s on 16 vCPUs (AMD EPYC).", "r²SCAN Fermi sheets at 0 K, with their orbits in a magnetic field, in our DFT code, 2 runs (7 atoms): 35 to 281 s each on 16 vCPUs (AMD EPYC 9755, AMD EPYC 9R45).", "PBEsol Fermi sheets at 295 K, with their orbits in a magnetic field, in our DFT code, in which at least one calculation stopped for want of memory: 110 s on 16 vCPUs (Intel Xeon).", "PBEsol Fermi sheets at 295 K, with their orbits in a magnetic field, in our DFT code (7 atoms): 88 s on 16 vCPUs (Intel Xeon).", "LAK Fermi sheets at 295 K, with their orbits in a magnetic field, in our DFT code, in which at least one calculation stopped for want of memory: 168 s on 16 vCPUs (AMD EPYC 9755).", "LAK Fermi sheets at 295 K, with their orbits in a magnetic field, in our DFT code (7 atoms): 73 s on 16 vCPUs (AMD EPYC).", "HSE06 Fermi sheets at 295 K, with their orbits in a magnetic field, in our DFT code, in which at least one calculation stopped for want of memory: 220 s on 16 vCPUs (Intel Xeon).", "HSE06 Fermi sheets at 295 K, with their orbits in a magnetic field, in our DFT code (7 atoms): 63 s on 16 vCPUs (AMD EPYC).", "r²SCAN with spin–orbit coupling Fermi sheets at 295 K, with their orbits in a magnetic field, in our DFT code, in which at least one calculation stopped for want of memory: 440 s on 16 vCPUs (Intel Xeon).", "r²SCAN with spin–orbit coupling Fermi sheets at 295 K, with their orbits in a magnetic field, in our DFT code (7 atoms): 193 s on 16 vCPUs (AMD EPYC 9755).", "r²SCAN phonons and their Hall coefficient, in our DFT code (7 atoms): 16,032 s on 32 vCPUs (AMD EPYC 9755).", "r²SCAN Fermi sheets at 295 K, for the sum over their triangles, in our DFT code (7 atoms): 485 s on 16 vCPUs (Intel Xeon).", "PBEsol Fermi sheets at 295 K, for the sum over their triangles, in our DFT code (7 atoms): 55 s on 16 vCPUs (Intel Xeon).", "LAK Fermi sheets at 295 K, for the sum over their triangles, in our DFT code (7 atoms): 159 s on 16 vCPUs (Intel Xeon).", "HSE06 Fermi sheets at 295 K, for the sum over their triangles, in our DFT code (7 atoms): 62 s on 16 vCPUs (AMD EPYC).", "r²SCAN with spin–orbit coupling Fermi sheets at 295 K, for the sum over their triangles, in our DFT code (7 atoms): 100 s on 16 vCPUs (AMD EPYC)."]}